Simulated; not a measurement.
{"formula": "La3Ni2O6", "space_group": "I4/mmm", "property": "surface energy and work function", "of": {"face": "(1 0 1)", "termination": "NiO, with O at 0.65 Å beneath it as cut"}, "method": {"name": "r²SCAN on a slab", "program": "dft", "known_error": "In our r²SCAN tests on four faces of Fe and Ni, work functions were 0.25 to 1.0 eV too low, and Fe's mean surface energy matched measurement; other magnets' are untested."}, "notes": ["The slab was started in the crystal's magnetic order, and no other was tried at the face.", "The surface stress is rough: in our test on one face of a metal, it went from 0.8 to 1.9 N/m with the mesh and the thickness.", "The moments are sizes, for each element's outermost atoms, however deep those lie. Each is within a sphere whose radius is about 0.4 of its atom's shortest bond, so a change in that bond at the face changes the value by that alone.", "The cut breaks 15.3 La–O (2.36 to 2.78 Å), 10.2 La–Ni (3.22 Å) and 5.1 Ni–O (1.97 Å) bonds per nm², for the two new faces together.", "The slab's atoms weren't shaken in DFT, so any distortion that orders the orbitals at the face may have been missed. In our tests with a U on six faces whose ions have a choice of orbitals, shaking lowered two surface energies, by 12 and 23%.", "The slab is bare and stoichiometric. A learned potential (PET-OMat) chose its cut and starting positions, from which r²SCAN relaxed it. A reconstruction may have been missed, and no other thickness was tried.", "The remaining notes are on the crystal's structure and ground state.", "Without a U, r²SCAN can turn an insulating oxide or halide with moments into a metal.", "r²SCAN can give a metal moments that are too large, or that the real one lacks, and can choose the wrong order."], "caution": "Some of these results are doubtful; see the notes after them.", "values": {"surface_energy_J_per_m2": 1.04, "work_function_eV": 3.7, "tensile_surface_stress_averaged_over_directions_N_per_m": 1.6, "outer_atoms_move_out_from_slab_middle_A": {"O": -0.15, "Ni": -0.14}, "moment_within_spheres_of_topmost_atoms_μB": {"Ni": 1.11}, "their_moment_within_spheres_in_the_crystal_μB": {"Ni": 0.57}}, "structure": {"cell": {"a": 3.942, "c": 19.515}, "sites": [["La", "2a", 0, 0, 0], ["La", "4e", 0, 0, 0.1838], ["Ni", "4e", 0, 0, 0.4177], ["O", "4d", 0, 0.5, 0.25], ["O", "8g", 0, 0.5, 0.0836]], "relaxed_in": "r²SCAN", "starting_structure": "a measured one from the Crystallography Open Database", "slab": {"atoms": 66, "thickness_A": 11.6, "surface_cell": {"a": 3.94, "b": 19.91, "gamma": 90.0}}}, "ground_state": {"method": "r²SCAN", "program": "dft", "energy_above_hull_meV_per_atom": 53, "magnetic_order": "antiferromagnetic", "kind_of_order_is_decided_in_this_method": false}, "notes_on_the_results": {"notes": ["In r²SCAN+U (U = 2.4 eV on Ni) the crystal is a metal. Here it's relaxed and cut without the U, which our slabs keep only for closed shells, or for magnets with a clear gap. The slab's d or f electrons may still have settled in other orbitals than the crystal's, which isn't checked directly.", "The remaining notes are on the crystal's structure and ground state.", "Started from a learned potential's guess instead, DFT relaxes the crystal into another form, with space group I4/mmm and 13.98 Å³ per atom, which is 6 meV per atom lower, and which the energy above the hull doesn't count.", "The magnetic order is undecided, since the lowest states are too close to rank with confidence."]}, "run_times": {"this_property": ["The learned potential PET-OMat, first guess at the structure, which DFT may not use (22 atoms): 8 s on 4 vCPUs (Intel Xeon).", "The learned potential PET-OMat, screening and relaxations of candidate slabs, 4 runs: from 74 s (at most 96 atoms, 1 face) to 3.5 min (at most 146 atoms, 5 faces) on 16 vCPUs, summing to 9.4 min.", "r²SCAN relaxation in a fixed cell, with its SCF unconverged, 2 runs (88 atoms, 20 k-points, spin-polarised, cell with vacuum): 29 min (1 step) and 41 min on 32 vCPUs (AMD EPYC).", "r²SCAN relaxation in a fixed cell, with its SCF unconverged (22 atoms, 100 k-points, spin-polarised, cell with vacuum, 1 step): 7.4 min on 16 vCPUs (AMD EPYC).", "r²SCAN relaxation in a fixed cell, out of memory (88 atoms, 20 k-points, spin-polarised, cell with vacuum): 7 s on 32 vCPUs (AMD EPYC).", "r²SCAN relaxation in a fixed cell, 2 runs (spin-polarised, cell with vacuum, 7 steps): 20 min (66 atoms, 20 k-points) and 27 min (22 atoms, 100 k-points) on 16 vCPUs (AMD EPYC).", "r²SCAN single point, 4 runs (spin-polarised): from 89 s (22 atoms, 784 k-points) to 11 min (66 atoms, 42 k-points, cell with vacuum) on 16 vCPUs, summing to 19 min.", "Together these used 59 vCPU-hours.", "These runs were for 3 cuts of its faces together."]}}